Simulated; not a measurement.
{"material": "amorphous Si₀.₆La₀.₄O₁.₈ on monolayer MoTe₂", "family": "amorphous insulators on monolayer channels", "design": {"channel": "MoTe2", "host": "Si", "guest": "La", "share": 0.4, "nitrogen": 0}, "what": "one cell of amorphous Si₀.₆La₀.₄O₁.₈", "formula": "La16O72Si24", "method": "Quenched from the melt with the learned potential PET-MAD, which also gave the vibrations, and relaxed with its cell in r²SCAN (our DFT code). The gap with vibrations is from one snapshot, so its difference from the gap at rest is noisy. A gap is at Γ. It passes over one filled level for every 20 anions, and up to as many empty ones that are spread over fewer than ten atoms. The optical permittivity is from r²SCAN in VASP.", "check_against_measurements": {"summary": "This method failed its check, against 20 barriers for holes by photoemission on MoS₂ and WS₂ of one or more layers. A change of insulator was 1.31 eV off (root mean square), where 0.5 was allowed and predicting no change gives 1.28. The values were 1.0 eV off, and the worst, one each of TiO₂ and ZnO, 2.5 eV. Three changes of channel on silica were 0.95 eV off, against 0.57. Six conduction edges by internal photoemission were from 0.4 eV too low to 1.4 eV too high. These figures are from before hydrogen was tethered to the anions in the melt. The channel's gap, which the barrier for electrons subtracts, is unchecked, as are the density, the permittivity and the bonds.", "properties": {}}, "caveats": ["By our own rule, a cell is partly crystallised if its cations' strongest Bragg peak is over half a perfect crystal's. Glassy ones have 0.15 to 0.4 of it, and some lie between.", "The hybrid's gaps of these glasses can miss those of real films by about 2 eV either way. Silica's is 9.9 eV against a measured 8.9 (Afanas'ev and Stesmans, 2000)."], "quench_ps": 14.4, "partly_crystallised": false, "density_g_cm3": 3.9, "optical_permittivity_zz": 2.882, "gap_ev": {"r2scan": 4.808, "hse06": 5.947, "dielectric_dependent_pbe0": 7.607, "dielectric_dependent_pbe0_with_vibrations": 7.479}, "cations": {"La": {"anions_around": 6.812, "median_bond_angstrom": 2.512}, "Si": {"anions_around": 4.0, "median_bond_angstrom": 1.629}}, "largest_force_left_ev_angstrom": 0.045, "structure_from_learned_potential": {"lattice_angstrom": [[11.961, 0.0, 0.0], [0.0, 11.961, 0.0], [0.0, 0.0, 11.961]], "sites_fractional": [["La", 0.1328, 0.0957, 0.2679], ["O", 0.906, 0.8343, 0.0532], ["Si", 0.1308, 0.5396, 0.0077], ["O", 0.4097, 0.9155, 0.47], ["Si", 0.8873, 0.038, 0.665], ["La", 0.5977, 0.7408, 0.2337], ["La", 0.9883, 0.3426, 0.5539], ["O", 0.0825, 0.4426, 0.4322], ["O", 0.3581, 0.6144, 0.4549], ["O", 0.5635, 0.1099, 0.7338], ["O", 0.6136, 0.2244, 0.5246], ["Si", 0.8546, 0.1313, 0.1848], ["Si", 0.5659, 0.1648, 0.8552], ["O", 0.8987, 0.7297, 0.7242], ["O", 0.5189, 0.4963, 0.5611], ["O", 0.058, 0.9511, 0.9544], ["O", 0.3494, 0.87, 0.0129], ["Si", 0.9862, 0.9432, 0.0678], ["O", 0.9107, 0.0121, 0.7966], ["La", 0.3254, 0.3376, 0.7531], ["O", 0.1647, 0.19, 0.0975], ["O", 0.4454, 0.095, 0.3572], ["La", 0.851, 0.9239, 0.3822], ["Si", 0.8037, 0.3785, 0.1625], ["O", 0.7523, 0.618, 0.6061], ["O", 0.4554, 0.6727, 0.9754], ["O", 0.6864, 0.167, 0.9202], ["O", 0.9073, 0.057, 0.0752], ["O", 0.3968, 0.4954, 0.8631], ["O", 0.5193, 0.2961, 0.8474], ["Si", 0.2157, 0.3025, 0.044], ["Si", 0.4085, 0.5679, 0.5796], ["O", 0.1302, 0.9758, 0.7675], ["O", 0.3066, 0.4906, 0.6226], ["O", 0.7616, 0.5807, 0.8304], ["Si", 0.9536, 0.7936, 0.6165], ["La", 0.2646, 0.3681, 0.4494], ["O", 0.0786, 0.9299, 0.1639], ["Si", 0.8293, 0.6102, 0.7186], ["O", 0.0842, 0.8035, 0.6079], ["O", 0.5719, 0.8461, 0.0331], ["O", 0.758, 0.0656, 0.4588], ["Si", 0.8328, 0.7871, 0.1592], ["La", 0.5837, 0.4557, 0.9314], ["O", 0.7512, 0.4059, 0.0365], ["O", 0.9271, 0.3979, 0.8777], ["La", 0.8665, 0.2242, 0.9294], ["Si", 0.2456, 0.9922, 0.7026], ["Si", 0.4126, 0.9585, 0.3426], ["Si", 0.3767, 0.7706, 0.7435], ["O", 0.4868, 0.0925, 0.9417], ["La", 0.2234, 0.7759, 0.165], ["O", 0.8171, 0.5498, 0.4124], ["O", 0.8835, 0.9157, 0.6038], ["Si", 0.351, 0.6088, 0.9143], ["Si", 0.4161, 0.5953, 0.3319], ["La", 0.9995, 0.5838, 0.3105], ["O", 0.4227, 0.6884, 0.647], ["Si", 0.0374, 0.0312, 0.8472], ["O", 0.7129, 0.7543, 0.416], ["O", 0.4677, 0.8287, 0.8259], ["O", 0.0451, 0.1591, 0.8766], ["O", 0.1119, 0.1988, 0.4653], ["O", 0.5075, 0.9124, 0.2594], ["O", 0.3238, 0.0808, 0.762], ["O", 0.934, 0.5176, 0.6992], ["O", 0.3468, 0.2569, 0.5788], ["O", 0.5489, 0.5756, 0.337], ["O", 0.0654, 0.9798, 0.4335], ["O", 0.4777, 0.2962, 0.2559], ["O", 0.256, 0.5924, 0.0108], ["O", 0.8994, 0.474, 0.1745], ["O", 0.7207, 0.3663, 0.2635], ["O", 0.916, 0.7576, 0.2605], ["Si", 0.0166, 0.4564, 0.7957], ["O", 0.2794, 0.2246, 0.311], ["O", 0.2144, 0.0317, 0.5754], ["Si", 0.7396, 0.1766, 0.5317], ["Si", 0.0954, 0.0772, 0.5217], ["O", 0.2968, 0.6943, 0.8234], ["O", 0.7248, 0.1152, 0.1963], ["O", 0.3973, 0.1138, 0.1482], ["O", 0.3181, 0.3525, 0.1166], ["O", 0.7481, 0.882, 0.2061], ["O", 0.1537, 0.7136, 0.3267], ["O", 0.2832, 0.9378, 0.2962], ["O", 0.1004, 0.3807, 0.725], ["O", 0.9329, 0.0963, 0.2864], ["O", 0.5083, 0.464, 0.1046], ["O", 0.391, 0.699, 0.2503], ["La", 0.2242, 0.818, 0.4719], ["Si", 0.4632, 0.8124, 0.9642], ["O", 0.7894, 0.1303, 0.6572], ["O", 0.0734, 0.5514, 0.8816], ["O", 0.8764, 0.2593, 0.136], ["O", 0.8134, 0.2889, 0.5037], ["La", 0.6524, 0.4168, 0.4326], ["O", 0.7602, 0.6813, 0.1156], ["La", 0.8722, 0.5696, 0.0008], ["La", 0.5869, 0.0284, 0.1067], ["Si", 0.7879, 0.6632, 0.4793], ["La", 0.4646, 0.1044, 0.5774], ["O", 0.2676, 0.2651, 0.9256], ["O", 0.91, 0.7298, 0.5016], ["O", 0.3618, 0.4772, 0.284], ["O", 0.128, 0.4072, 0.0346], ["La", 0.3008, 0.0707, 0.9701], ["O", 0.063, 0.6157, 0.0948], ["O", 0.3047, 0.8696, 0.6829], ["Si", 0.3983, 0.1836, 0.2629], ["Si", 0.4231, 0.4011, 0.1836], ["O", 0.9983, 0.1027, 0.6151]]}, "structure_after_r2scan": {"lattice_angstrom": [[11.903, 0.418, -0.411], [0.418, 11.74, -0.272], [-0.411, -0.272, 12.369]], "sites_fractional": [["La", 0.123, 0.0978, 0.2593], ["O", 0.8922, 0.8309, 0.0531], ["Si", 0.1173, 0.5404, 0.9969], ["O", 0.416, 0.926, 0.4706], ["Si", 0.8985, 0.0429, 0.65], ["La", 0.6013, 0.7268, 0.2386], ["La", 0.9663, 0.3777, 0.5294], ["O", 0.0848, 0.4539, 0.4249], ["O", 0.3718, 0.643, 0.4791], ["O", 0.5718, 0.0563, 0.7418], ["O", 0.6058, 0.2228, 0.5185], ["Si", 0.8484, 0.1324, 0.162], ["Si", 0.5667, 0.1385, 0.8472], ["O", 0.9417, 0.7409, 0.7074], ["O", 0.5237, 0.484, 0.547], ["O", 0.0287, 0.9132, 0.9311], ["O", 0.3478, 0.8898, 0.0258], ["Si", 0.9784, 0.9315, 0.0488], ["O", 0.9171, 0.0309, 0.7799], ["La", 0.3106, 0.3404, 0.7589], ["O", 0.1675, 0.1951, 0.0985], ["O", 0.4522, 0.0977, 0.3609], ["La", 0.8668, 0.9249, 0.3753], ["Si", 0.81, 0.3857, 0.1546], ["O", 0.7614, 0.664, 0.6048], ["O", 0.4271, 0.676, 0.0101], ["O", 0.6854, 0.1932, 0.8961], ["O", 0.9023, 0.055, 0.0559], ["O", 0.4172, 0.4824, 0.8836], ["O", 0.4879, 0.258, 0.8204], ["Si", 0.2091, 0.3129, 0.0598], ["Si", 0.4213, 0.5645, 0.5881], ["O", 0.133, 0.9522, 0.7648], ["O", 0.3195, 0.4913, 0.6207], ["O", 0.7954, 0.642, 0.8249], ["Si", 0.9801, 0.7906, 0.5974], ["La", 0.2628, 0.3625, 0.4615], ["O", 0.0836, 0.9295, 0.1382], ["Si", 0.8477, 0.6458, 0.7116], ["O", 0.1087, 0.7972, 0.5812], ["O", 0.5685, 0.8307, 0.0545], ["O", 0.7433, 0.0615, 0.4292], ["Si", 0.8288, 0.7926, 0.1572], ["La", 0.5512, 0.3554, 0.9858], ["O", 0.7488, 0.4059, 0.0298], ["O", 0.9142, 0.3915, 0.8529], ["La", 0.874, 0.2236, 0.9217], ["Si", 0.246, 0.9824, 0.7097], ["Si", 0.4166, 0.9615, 0.3464], ["Si", 0.385, 0.7557, 0.7589], ["O", 0.5097, 0.0931, 0.9542], ["La", 0.2308, 0.7751, 0.1599], ["O", 0.8239, 0.5259, 0.4433], ["O", 0.9055, 0.9177, 0.5865], ["Si", 0.3522, 0.5981, 0.9239], ["Si", 0.4172, 0.6141, 0.3577], ["La", 0.0199, 0.59, 0.2934], ["O", 0.4503, 0.6683, 0.677], ["Si", 0.0422, 0.0094, 0.8448], ["O", 0.7275, 0.7408, 0.3966], ["O", 0.4657, 0.8135, 0.8539], ["O", 0.0699, 0.1297, 0.8986], ["O", 0.1112, 0.2132, 0.4745], ["O", 0.512, 0.9061, 0.2709], ["O", 0.3114, 0.0769, 0.7789], ["O", 0.925, 0.5224, 0.6888], ["O", 0.3401, 0.2487, 0.5951], ["O", 0.5487, 0.5783, 0.3483], ["O", 0.0744, 0.9949, 0.425], ["O", 0.4531, 0.3111, 0.292], ["O", 0.2452, 0.5768, 0.9944], ["O", 0.9036, 0.4787, 0.1703], ["O", 0.7231, 0.3816, 0.2449], ["O", 0.9227, 0.7659, 0.2543], ["Si", 0.0026, 0.4537, 0.7862], ["O", 0.2679, 0.2162, 0.3172], ["O", 0.2134, 0.028, 0.5869], ["Si", 0.7337, 0.1699, 0.5117], ["Si", 0.0999, 0.0895, 0.5218], ["O", 0.3035, 0.68, 0.825], ["O", 0.7157, 0.1405, 0.1514], ["O", 0.4054, 0.1364, 0.1543], ["O", 0.2714, 0.38, 0.1625], ["O", 0.7448, 0.8926, 0.2072], ["O", 0.1607, 0.7219, 0.3118], ["O", 0.2863, 0.9506, 0.2922], ["O", 0.0946, 0.3784, 0.7206], ["O", 0.92, 0.085, 0.2661], ["O", 0.4735, 0.4526, 0.1322], ["O", 0.3897, 0.7196, 0.2802], ["La", 0.238, 0.8278, 0.4606], ["Si", 0.4546, 0.8085, 0.985], ["O", 0.7844, 0.1212, 0.6309], ["O", 0.0501, 0.552, 0.8765], ["O", 0.8862, 0.2599, 0.1315], ["O", 0.8071, 0.277, 0.4856], ["La", 0.6461, 0.4058, 0.4158], ["O", 0.7598, 0.6827, 0.12], ["La", 0.8531, 0.5726, 0.9881], ["La", 0.5816, 0.0166, 0.129], ["Si", 0.7998, 0.6595, 0.4794], ["La", 0.4755, 0.1014, 0.5853], ["O", 0.2933, 0.2877, 0.9622], ["O", 0.9262, 0.7179, 0.4903], ["O", 0.3461, 0.5042, 0.3134], ["O", 0.108, 0.4063, 0.02], ["La", 0.303, 0.0843, 0.972], ["O", 0.0589, 0.623, 0.086], ["O", 0.3188, 0.8591, 0.6898], ["Si", 0.3918, 0.1881, 0.275], ["Si", 0.3913, 0.4154, 0.2162], ["O", 0.0008, 0.1103, 0.6075]]}, "run_times": ["r²SCAN and HSE06 on the channel in our DFT code, 2 runs (3 to 12 atoms): 17 to 235 s each on 16 vCPUs (AMD EPYC, Intel Xeon).", "melt, quench and vibrations of the glass with PET-MAD, 6 runs (112 atoms): 1,949 to 2,708 s each on 4 vCPUs (AMD EPYC).", "r²SCAN relaxation of the glass in our DFT code, 6 runs (112 atoms): 209 to 543 s each on 16 vCPUs (AMD EPYC).", "levels of the glass in our DFT code, once with HSE06 and twice with dielectric-dependent PBE0, 6 runs (112 atoms): 307 to 638 s each on 16 vCPUs (AMD EPYC).", "melt and quench of the film with PET-MAD, 16 runs (152 atoms): 1,329 to 2,670 s each on 4 vCPUs (AMD EPYC, Intel Xeon).", "relaxation of the sheet on the film with PET-MAD and D3, 16 runs (188 atoms): 580 to 954 s each on 4 vCPUs (AMD EPYC).", "r²SCAN+rVV10 relaxation of the stack in our DFT code, 16 runs (188 atoms): 109 to 526 s each on 16 vCPUs (AMD EPYC, Intel Xeon)."]}